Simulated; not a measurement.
{"formula": "Y3Ni8Ir", "space_group": "R-3m", "property": "Mössbauer parameters", "of": {"nucleus": "193Ir"}, "method": {"name": "r²SCAN", "program": "dft", "known_error": "These runs use the DFT code's usual PAW data, as the ground state did."}, "notes": ["The hyperfine field rests on the calculated magnetic order, leaves out its orbital and dipolar parts, which can be as large, and isn't given as a value. It has hardly been tested at this nucleus, and may be several times off.", "Spin–orbit coupling is left out, which can move the gradients at and beside Ir. In our tests it moved some heavy elements' by next to nothing, and Bi's in Bi₂Se₃ by over half.", "The gradients are those of the magnetic state, whose order, uneven filling of the orbitals or slight distortion can give a site a gradient or an asymmetry that the structure's symmetry forbids."], "caution": "The crystal's structure or ground state is in some doubt; see the notes after the results.", "values": {"sites": {"Ir": {"isomer_shift_mm_per_s": 1.64, "quadrupole_splitting_mm_per_s": -3.94, "Vzz_1e21_V_per_m2": -25.6, "asymmetry": 0, "Vzz_axis": "along c", "contact_hyperfine_field_T": null}}}, "structure": {"cell": {"a": 4.935, "c": 24.754}, "sites": [["Y", "3a", 0, 0, 0], ["Y", "6c", 0, 0, 0.1379], ["Ni", "6c", 0, 0, 0.3333], ["Ni", "18h", 0.1656, 0.8344, 0.2544], ["Ir", "3b", 0, 0, 0.5]], "relaxed_in": "r²SCAN", "starting_structure": "a guess, made by putting other elements into another crystal's structure, and relaxing or resizing it with learned potentials"}, "ground_state": {"method": "r²SCAN", "program": "dft", "energy_above_hull_meV_per_atom": 0, "magnetic_order": "ferromagnetic", "kind_of_order_is_decided_in_this_method": false}, "notes_on_the_results": {"notes": ["The parameters are for atoms at rest. Velocities are for the γ ray of 73 keV. The splitting has the sign of eQVzz, for the ground level's tabulated quadrupole moment Q of +751 mb (Stone, IAEA, INDC(NDS)-0833, 2021).", "At Ir the calculation gives a contact hyperfine field of −9.2 T, counted as positive along the crystal's net spin moment.", "By Löwdin's projections in the DFT code, Ir's d orbitals hold 8.15 electrons, and dxy + dx²−y² − (dxz + dyz)/2 − dz² is +0.17, with z along the axis of Vzz. These counts move charge from anions to cations, so they compare only between sites with like neighbours, and to about 0.03 electron. A positive imbalance makes Vzz more positive, but uneven p orbitals, which aren't counted, often outweigh it.", "The isomer shift is against Ir metal, from the density at the nucleus by a straight line that is fitted to the measured shifts of 7 sites. So few sites make the known error itself unsure, and five of them are complex ions, which we calculated in salts of our own choice.", "The remaining notes are on the crystal's structure and ground state.", "The magnetic order is undecided, since the lowest states are too close to rank with confidence. DFT often gives a metal weak moments that the real one lacks, so this one's may not be real."]}, "run_times": {"this_property": ["r²SCAN single point with electric field gradients (12 atoms, 1,323 k-points, spin-polarised): 2.2 min on 16 vCPUs (Intel Xeon).", "r²SCAN single point with electric field gradients on a coarser k-mesh as a check (12 atoms, 500 k-points, spin-polarised): 2.6 min on 4 vCPUs (Intel Xeon).", "r²SCAN single point (12 atoms, 512 k-points, spin-polarised): 36 s on 16 vCPUs (AMD EPYC).", "Together these used 56 vCPU-minutes."]}}